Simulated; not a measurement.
{"formula": "Ca2MgAl", "space_group": "P4/mmm", "property": "Bader charges", "method": {"name": "r²SCAN, with Bader's analysis of the density", "program": "our DFT code", "known_error": "In our tests on over 100 crystals, our DFT code's and VASP's mean charges of an element differed by 0.01 e in the median, and by about 0.3 e at most, in perchlorates, where our DFT code's match a calculation with all the electrons."}, "notes": ["A Bader charge is not an oxidation state: in a salt it's usually smaller, and in an alloy it also counts how the atoms share the space.", "Our own script averages the atoms' charges, and gives any maximum of the density on a bond between two like atoms of a non-metal or metalloid to those atoms.", "Electrons between the atoms, as in an electride, count as an atom's unless the density has a maximum there."], "structure": {"cell": {"a": 3.8, "c": 7.817}, "sites": [["Ca", "2g", 0, 0, 0.2691], ["Mg", "1c", 0.5, 0.5, 0], ["Al", "1d", 0.5, 0.5, 0.5]], "relaxed_in": "r²SCAN", "starting_structure": "a calculated one from the Alexandria database"}, "values": {"mean_charges_e": {"Ca": 1.24, "Mg": -0.82, "Al": -1.67}, "mean_basin_volumes_Å3": {"Ca": 16.6, "Mg": 38.0, "Al": 41.8}}, "ground_state": {"method": "r²SCAN", "program": "our DFT code", "energy_above_hull_meV_per_atom": 51, "magnetic_order": "none"}, "notes_on_the_results": {"notes": ["The remaining notes are on the crystal's structure and ground state.", "Another structure of this formula, one built by analogy with a form of Ca₂MgIn, in space group Fm-3m, lies 15 meV per atom below the crystal."]}, "run_times": {"this_property": ["Our DFT code, r²SCAN single point with Bader charges (4 atoms, 1,960 k-points): 15 s on 4 vCPUs (AMD EPYC)."]}}